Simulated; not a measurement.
{"formula": "Cr4ZnGeC2", "space_group": "P-6m2", "property": "optical response and colour of a metal", "method": {"name": "r²SCAN", "program": "dft", "known_error": "In our tests on 21 metals, its reflectance near 633 nm missed the measured one by 4 percentage points in the median, but by 19 to 28 in copper, TiN and AuAl₂, and in an earlier test by 38 in VN."}, "notes": ["The spectrum is that of independent particles, without local fields or spin–orbit coupling. The free electrons' damping isn't calculated, but taken as 0.1 eV. The transitions between bands are smeared by 0.1 eV, and their lifetimes, which would smooth peaks and dips, are left out.", "A reflectance is a flat surface's at normal incidence, and the colour is that of its mirror reflection in daylight. They and ε are means over polarisations. The film is free-standing and has that mean ε, and the sunlight is AM1.5G. The sphere is far smaller than the wavelength, and a value for a range is a mean over photon energy.", "These are the figures of the magnetic order that is given, and can change much with that order. The plasma energy and colour can be far off if the moments are false.", "The lowest plasmon is taken as the first energy at which ε₁ rises through zero with an ε₂ under 2, or under 5 if that zero is sharp. The strongest peak of energy loss can lie far higher. Over 8 eV ε₁ often grazes zero, so the plasmon can be many eV wide, and another zero could have counted. Its energy hasn't been tested against measurement.", "The remaining notes are on the crystal's structure and ground state.", "r²SCAN puts the magnetic metals Cr, Fe and Co too low in energy beside many of their compounds, so one that has been made can seem unstable, most of all where that element is among its competing phases.", "r²SCAN can give a metal moments that are too large, or that the real one lacks, and can choose the wrong order."], "values": {"unscreened_plasma_energy_of_free_electrons_eV": 2.89, "least_unscreened_plasma_energy_over_polarisations_eV": 1.27, "polarisation_of_plasmon_and_onset": "across c", "lowest_plasmon_eV": 13.65, "interband_onset_eV": null, "reflectance_percent": {"450 nm": 47, "550 nm": 49, "633 nm": 53, "650 nm": 55}, "permittivity_at_633_nm": {"ε1": -0.89, "ε2": 18}, "interband_ε2": {"0.5 eV": 31, "0.75 eV": 38, "1 eV": 36, "1.25 eV": 35, "1.5 eV": 32, "2 eV": 17, "3 eV": 15, "5 eV": 11}, "plasmonic_quality_−ε1/ε2_at_633_nm": 0.05, "colour_CIELAB": {"L*": 75, "a*": 3, "b*": 2, "C*": 4}, "sunlight_absorbed_by_an_opaque_piece_percent": 45, "daylight_through_a_10_nm_film_percent": 28, "width_of_hyperbolic_range_eV": 0.0, "absorption_of_a_small_sphere_in_water_um2_per_um3": {"400 to 700 nm": 15, "700 to 1350 nm": 4.1}, "mean_interband_ε2_from_800_to_2500_nm": 36}, "structure": {"cell": {"a": 2.988, "c": 12.426}, "sites": [["Cr", "2g", 0, 0, 0.3383], ["Cr", "2h", "1/3", "2/3", 0.1721], ["Zn", "1a", 0, 0, 0], ["Ge", "1d", "1/3", "2/3", 0.5], ["C", "2i", "2/3", "1/3", 0.2554]], "relaxed_in": "r²SCAN", "starting_structure": "a calculated one from the Open Quantum Materials Database"}, "ground_state": {"method": "r²SCAN", "program": "dft", "energy_above_hull_meV_per_atom": 47, "magnetic_order": "ferrimagnetic"}, "notes_on_the_results": {"notes": ["The free electrons' plasma energy is 2.89 eV (3.4 across c and 1.3 along c). The plasmon is given for light polarised across c, where the crystal conducts best. That polarisation's ε₁ first rises through zero at 0.55 eV, but with an ε₂ of 36 that is too damped to count as a plasmon. The lowest zero that is sharp, or has little loss, is the plasmon at 13.65 eV.", "Up to 8 eV, the mean ε₂ of the transitions between bands has a local peak of 40 at 0.8 eV. For light polarised across c, the ε₂ of the transitions between bands is already over 1 at 0.3 eV, the lowest energy that is looked at, so no onset is given. A clear window, in which it stays under 1 just above the plasmon, is looked for only where the plasmon lies under 5 eV.", "At 633 nm, depending on the polarisation, it reflects 52% across c and 54% along c, a contrast of 3 points by the unrounded values.", "The absorption of a small sphere of it in water has no strong, clear peak between 0.5 and 5 eV, but rises to 47 μm² per μm³ by 5 eV. The sphere's plasmon needs ε₁ near −3.5 and a small ε₂.", "From 4.09 eV to 4.82 eV, ε₁ is negative for one polarisation and positive for another, and that is the widest of several such stretches. But to count as hyperbolic it has to be larger in size than ε₂ in both, and no such range is 0.05 eV wide. Within that stretch it comes nearest at 4.75 eV, where ε is −2.1 + 12i across c and 3.4 + 18i along c."]}, "run_times": {"this_property": ["r²SCAN single point with independent-particle optics (8 atoms, 1,156 k-points, 99 bands, k·p interpolation between the k-points, spin-polarised): 2.9 min on 4 vCPUs (AMD EPYC)."]}}